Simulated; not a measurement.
{"formula": "LiTlNpCl6", "space_group": "P-31c", "property": "refractive index and optical absorption", "method": {"name": "r²SCAN+rVV10 by independent particles, moved to HSE06's gap, without excitons, local fields, phonons or spin–orbit coupling", "program": "dft", "known_error": "We have no test on magnets, and in our tests on 54 other crystals with direct gaps over 1.2 eV, it missed the refractive index measured below the gap by 3% on average."}, "notes": ["In a magnet one shift for all transitions is crude, and those within an ion's own shell, which colour many such crystals, are missing. With Tl and Np, spin–orbit coupling could lower the edge by anything from almost nothing to about 1.2 eV, and no value from this spectrum is corrected for that. If p, d or f levels of Tl and Np form a band edge, spin–orbit coupling mixes them, which can brighten a weak or forbidden transition, though not one that parity forbids. r²SCAN+rVV10 misplaces the f levels of Np, so the transitions from or to them are unreliable.", "Spin–orbit coupling, which is left out, splits a partly filled f shell, and may change the gap and this spectrum markedly.", "The onsets share the error of HSE06's gap. We have no test on such magnets, and in our tests on four magnetic dioxides of actinides HSE06 missed the measured gap by 0.3 eV on average.", "Coordinates of k are in the reciprocal axes of the conventional cell.", "The remaining notes are on the crystal's structure and ground state.", "A partly filled 5f shell has several states in r²SCAN, and a calculation can end in one that is up to 0.1 eV per atom above the lowest, with another gap and another ranking of the magnetic orders.", "The ground state's moments on neptunium are the spins alone, without the orbital moments that spin–orbit coupling brings. The real moments on neptunium, and their order, may be quite different, or they may vanish.", "r²SCAN puts the filled 5f levels of neptunium too high and the empty ones too low, so the real gap may be much wider than r²SCAN's, as it was by 1.5 to 2 eV in our tests of three dioxides.", "With spin–orbit coupling a gap in r²SCAN+rVV10 is usually too narrow, so it needn't be nearer the real one than the gap without.", "r²SCAN+rVV10 can choose the wrong magnetic order, or give one to a crystal that really has none."], "caution": "The crystal's structure or ground state is in some doubt; see the notes after the results.", "structure": {"cell": {"a": 6.699, "c": 13.656}, "sites": [["Li", "2c", "1/3", "2/3", 0.25], ["Tl", "2b", 0, 0, 0], ["Np", "2d", "2/3", "1/3", 0.25], ["Cl", "12i", -0.0049, 0.3671, 0.6413]], "relaxed_in": "r²SCAN+rVV10", "starting_structure": "a calculated one from the Alexandria database"}, "values": {"refractive_index_at_long_wavelengths": 1.81, "electronic_permittivity": 3.28, "refractive_index_at_589_nm": 1.86, "refractive_index_at_589_nm_by_polarisation": {"across c": 1.85, "along c": 1.86}, "birefringence_at_long_wavelengths": 0.003, "birefringence_at_589_nm": 0.005, "abbe_number": 22, "onset_of_direct_absorption_at_1_per_μm_eV": 3.13, "onset_above_band_gap_eV": 0.16, "onset_of_direct_absorption_at_10_per_μm_eV": 4.53, "direct_absorption_at_589_nm_per_μm": 0, "efficiency_of_an_ideal_solar_cell_0.5_μm_thick_by_direct_absorption_percent": 2.5}, "ground_state": {"method": "r²SCAN+rVV10", "program": "dft", "energy_above_hull_meV_per_atom": 16, "magnetic_order": "ferromagnetic", "kind_of_order_is_decided_in_this_method": false}, "notes_on_the_results": {"notes": ["Every transition is moved up by 1.32 eV, which makes the least direct gap 3.06 eV, as in HSE06. The band gap in HSE06 is 2.96 eV, and without a phonon or the flip of a spin nothing is absorbed between the two.", "The transition across r²SCAN+rVV10's least direct gap, at a point near k = (0.33, 0.33, 0.44), is forbidden or nearly so: its Kane energy 2|p|²/m is under 0.01 eV. The first transition at that point whose mean Kane energy is 1 eV or more lies 2.80 eV higher.", "Up to 10 eV, the mean ε₂, smoothed by 0.1 eV, has 6 peaks, of which the lowest in energy and the most prominent are 0.34 at 3.2 eV, 0.54 at 3.9 eV, 3.3 at 6.2 eV and 4.2 at 8.1 eV.", "Sunlight (AM1.5G) offers 2.1 mA/cm² above the band gap of 2.96 eV, of which a film 500 nm thick on a mirror, with no reflection at its front, absorbs 1.0 by direct transitions. With only the radiative loss of a perfect absorber with that gap, a film's efficiency would be 2.5%.", "The remaining notes are on the crystal's structure and ground state.", "The magnetic order is undecided, since the lowest states are too close to rank with confidence.", "The gap depends on the order: in r²SCAN+rVV10 and on the same k-points, another state, with opposed spins and no net moment, has a gap that is 0.06 eV wider."]}, "run_times": {"this_property": ["HSE06 single point with band energies (18 atoms, 18 k-points, bands at 4 k-points, spin-polarised): 12 min on 16 vCPUs (Intel Xeon).", "HSE06 single point with band energies (18 atoms, 18 k-points, bands at 4 k-points, spin-polarised): 3.4 min on 32 vCPUs (Intel Xeon).", "PBEsol+U single point, 7 runs (18 atoms, 12 k-points, spin-polarised): 23 s to 5.1 min each on 4 vCPUs (Intel Xeon), summing to 19 min.", "PBEsol+U search for the lowest filling of the orbitals (18 atoms, 12 k-points, spin-polarised, light settings): 7.8 min on 4 vCPUs (Intel Xeon).", "r²SCAN+rVV10 single point with independent-particle optics, 2 runs (18 atoms, 75 k-points, spin-polarised): 34 s (1 k-point for the optics, 58 empty bands) and 2.6 min (118 empty bands, k·p interpolation between the k-points) on 16 vCPUs (AMD EPYC).", "Together these used 7.6 vCPU-hours."]}}